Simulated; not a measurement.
{"formula": "BaMg2InSi", "space_group": "I4mm", "property": "plasma frequency and Fermi velocity", "method": {"name": "r²SCAN", "program": "The DFT code and BoltzTraP2 26.3.1", "known_error": "In our tests on 28 metals, its plasma frequencies missed the measured ones by 13% in the median and were mostly too high, most of all in the magnets Fe and FeSn, at 1.7 and 2.6 times the measured."}, "notes": ["BoltzTraP2 interpolated the bands from 153 irreducible k-points. The sums over the Fermi surface are at 300 K, without spin–orbit coupling. The plasma frequency is Drude's, unscreened. All electrons are taken to have one mean free path λ, which isn't calculated. Correlations that make electrons heavier are left out."], "values": {"plasma_frequency_eV": 3.66, "rms_fermi_velocity_1e5_m_per_s": 6.9, "resistivity_times_mean_free_path_1e-16_ohm_m2": 26.5, "lowest_plasma_frequency_eV": 2.32, "highest_plasma_frequency_eV": 4.17, "resistivity_times_mean_free_path_along_best_axis_1e-16_ohm_m2": 20.9, "resistivity_times_mean_free_path_along_worst_axis_1e-16_ohm_m2": 56.6}, "structure": {"cell": {"a": 4.708, "c": 12.08}, "sites": [["Ba", "2a", 0, 0, 0], ["Mg", "4b", 0, 0.5, 0.236], ["In", "2a", 0, 0, 0.3838], ["Si", "2a", 0, 0, 0.6089]], "relaxed_in": "r²SCAN", "starting_structure": "a calculated one from the Open Quantum Materials Database"}, "ground_state": {"method": "r²SCAN", "program": "dft", "energy_above_hull_meV_per_atom": 11, "magnetic_order": "none"}, "notes_on_the_results": {"notes": ["The plasma frequency is 4.17 eV in the ab plane and 2.32 along c, with a root mean square of 3.66. On their own k-mesh, these sums have 0.29 states per eV and atom at the Fermi level.", "The resistivity times λ is 20.9 × 10⁻¹⁶ Ω m² in the ab plane and 56.6 along c, with a harmonic mean of 26.5."]}, "run_times": {"this_property": ["r²SCAN single point with band energies, 2 runs (5 atoms, 400 k-points): 11 s (bands at 65 k-points) and 18 s (bands at 153 k-points) on 4 vCPUs (AMD EPYC).", "r²SCAN single point with band energies (5 atoms, 400 k-points, bands at 320 k-points): 10 s on 16 vCPUs (AMD EPYC).", "BoltzTraP2, band interpolation and Boltzmann transport, 2 runs (5 atoms, 3 bands): 7 s (153 irreducible k-points) and 8 s (65 irreducible k-points) on 4 vCPUs (AMD EPYC).", "Together these used 5.6 vCPU-minutes."]}}